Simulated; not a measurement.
{"material": "amorphous Si₆₉Ge₃₁ oxide", "family": "silicate glasses and oxynitrides", "design": {"base": "Si", "second": "Ge", "second_percent": 31, "third": null, "third_percent": 0, "fourth": null, "fourth_percent": 0, "nitrogen": 0}, "nominal_atomic_percent": {"Ge": 10.33, "O": 66.67, "Si": 23.0}, "method": "The learned potential PET-MAD-S 1.6 cooled 6 melts of about 100 atoms (starting temperature 4000 to 4500 K) at 88 to 99 K/ps, with its pressure corrected to DFT's, to 45% of their starting temperature, and then to 300 K in a few ps. r²SCAN+rVV10 then relaxed each glass's atoms and volume at 0 K. Springs kept the hot anions from pairing. So fast a quench leaves more disorder than a real glass has, and the composition may really crystallise or unmix. VASP then calculated the cells in r²SCAN+rVV10 at one k-point, without spin. A cell counts as relaxed if no force is over 0.15 eV/Å. A learned potential proposes how the ions follow a strain or a field, and directions in which it slides are pinned. That can leave one cell's modulus a fifth too high. The moduli are Voigt's averages, an upper bound. Neighbours are counted within 1.32 times the cation's usual distance to its three nearest anions, and their means are over the cations. The mean bond length averages each kind of bond's median. The formation energy is from the elements' crystals and molecules, whose runs had their own cutoff and k-meshes, with no correction. The electrons' responses are plain r²SCAN's. The spectrum is of independent electrons on a finer mesh, with the empty bands raised by HSE06's shift. Tauc's line is fitted where α is 30,000 to 100,000 per cm, and no gap is given where it ends well below the cells' lowest transitions. The index is at 633 nm, from ε∞ in a finite field, with that spectrum's dispersion.", "check_against_measurements": {"summary": "Against measurements on dense films and bulk glasses of oxides and oxynitrides, this method's mean error, and its root-mean-square error in a change, were: density 1% low and 5% (45 cases); Young's modulus 18% low and 21% (29 cases); index 1% high and 3% (34 cases); dielectric constant κ 3% low and 37% (76 cases); Tauc gap 13% low and 23% (31 cases, and 1 with no value). Over amorphous materials of all sorts, they were 1% high and 2% for 50 bond lengths, and 1% high and 13% for 53 coordination numbers. No formation energy or thermal conductivity was compared.", "properties": {"density": {"bar": "met", "least_change_taken_as_resolved": "12%"}, "Young's modulus": {"bar": "missed, with an error in a change of 21% (23% among films), against a bar of 11% and 64% for predicting no change", "least_change_taken_as_resolved": "26%"}, "refractive index": {"bar": "missed, with an error in a change of 4.1% among films, against a bar of 3.5% and 19% for predicting no change", "least_change_taken_as_resolved": "7%"}, "dielectric constant κ": {"bar": "missed, with an error in a change of 37% (45% among films), against a bar of 15% and 90% for predicting no change", "least_change_taken_as_resolved": "57%"}, "Tauc gap": {"bar": "missed, with an error in a change of 23%, against a bar of 9% and 39% for predicting no change", "least_change_taken_as_resolved": "26%"}, "mean bond length": {"bar": "missed, with an error in a change of 2.7% among films, against a bar of 2% and 22% for predicting no change", "least_change_taken_as_resolved": "4%"}, "mean coordination number": {"bar": "missed, with an error in a change of 13% (15% among films), against a bar of 10% and 69% for predicting no change", "least_change_taken_as_resolved": "17%"}}}, "density_g_per_cm3": {"mean": 2.696, "standard_error": 0.049, "cells": 6}, "youngs_modulus_gpa": {"mean": 58.84, "standard_error": 2.07, "cells": 5}, "refractive_index": {"mean": 1.502, "standard_error": 0.008, "cells": 4}, "static_dielectric_constant": {"mean": 4.172, "standard_error": 0.083, "cells": 4}, "tauc_gap_ev": {"mean": 5.97, "standard_error": 0.07, "cells": 4}, "mean_coordination": {"mean": 4.01, "standard_error": 0.01, "cells": 6}, "mean_bond_length_angstrom": {"mean": 1.66, "standard_error": 0.001, "cells": 6}, "formation_energy_ev_per_atom": {"mean": -2.579, "standard_error": 0.006, "cells": 6}, "reuss_lower_bound_on_youngs_modulus_gpa": 52.243, "neighbours": {"Ge": {"O": {"number": 4.032, "median_distance_angstrom": 1.748}}, "O": {"Ge": {"number": 0.625, "median_distance_angstrom": 1.748}, "Si": {"number": 1.38, "median_distance_angstrom": 1.621}}, "Si": {"O": {"number": 4.0, "median_distance_angstrom": 1.621}}}, "spectrum": {"note": "Near and below the gap it includes the defect states that so fast a quench leaves.", "photon_energy_ev": [5.0, 5.5, 6.0, 6.5, 7.0, 7.5, 8.0, 8.5, 9.0], "epsilon_2": [0.0, 0.0, 0.007, 0.056, 0.214, 0.417, 0.612, 0.67, 0.674]}, "notes_on_the_results": {"remarks": ["Cell 6 gave no elastic constants. They came out unstable, which this method's noise can cause.", "HSE06's highest filled and lowest empty levels at Γ, which may be a defect's, lie 6.05, 5.98, 6.25, 5.66 eV apart in the cells. It puts the six levels on each side of the gap 1.37 eV further apart, on average, than r²SCAN does.", "Tauc's line is fitted to the cells' mean r²SCAN spectrum of independent electrons, raised by that much, where α is 30,000 to 100,000 cm⁻¹. α first reaches 10,000 cm⁻¹ at 6.50 eV and 100,000 cm⁻¹ at 7.60 eV.", "The cells' own indices are 1.490, 1.511, 1.486, 1.519, and those cells' mean density is 2.631 g/cm³."]}, "run_times": ["melt and quench on the learned potential PET-MAD-S 1.6, 2 runs (99 atoms): 3,506 to 3,688 s each on 4 vCPUs (Intel Xeon).", "r²SCAN+rVV10 relaxation in VASP, 6 runs (99 to 102 atoms): 552 to 1,271 s each on 16 vCPUs (AMD EPYC, Intel Xeon).", "r²SCAN response to a field in VASP, 4 runs (99 to 102 atoms): 1,110 to 2,840 s each on 16 vCPUs (AMD EPYC, Intel Xeon).", "r²SCAN response to a field in VASP (again, by damped steps, as the Born charges had missed their sum rule), 3 runs (99 atoms): 1,234 to 3,696 s each on 16 vCPUs (AMD EPYC).", "r²SCAN+rVV10 force constants in VASP, 4 runs (99 to 102 atoms): 1,093 to 1,314 s each on 16 vCPUs (AMD EPYC, Intel Xeon).", "r²SCAN+rVV10 elastic constants in VASP, 5 runs (99 to 102 atoms): 1,538 to 2,593 s each on 16 vCPUs (AMD EPYC, Intel Xeon).", "HSE06 levels in VASP, 4 runs (99 to 102 atoms): 191 to 420 s each on 16 vCPUs (AMD EPYC, Intel Xeon).", "r²SCAN optical spectrum in VASP, 4 runs (99 to 102 atoms): 524 to 1,480 s each on 16 vCPUs (AMD EPYC, Intel Xeon).", "melt and quench on the learned potential PET-MAD-S 1.6 (with VASP's single points, to correct its pressure), 4 runs (99 to 102 atoms): 5,595 to 6,265 s each on 4 vCPUs (AMD EPYC).", "r²SCAN+rVV10 elastic constants in VASP, with no result: 1,798 s on 16 vCPUs (AMD EPYC)."]}